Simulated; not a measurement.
{"formula": "RhInSb", "space_group": "F-43m", "property": "Bader charges", "method": {"name": "r²SCAN, with Bader's analysis of the density", "program": "our DFT code", "known_error": "In our tests on over 100 crystals, our DFT code's and VASP's mean charges of an element differed by 0.01 e in the median, and by about 0.3 e at most, in perchlorates, where our DFT code's match a calculation with all the electrons."}, "notes": ["A Bader charge is not an oxidation state: in a salt it's usually smaller, and in an alloy it also counts how the atoms share the space.", "Our own script averages the atoms' charges, and gives any maximum of the density on a bond between two like atoms of a non-metal or metalloid to those atoms.", "Electrons between the atoms, as in an electride, count as an atom's unless the density has a maximum there.", "The values leave out spin–orbit coupling."], "values": {"mean_charges_e": {"Rh": -0.82, "In": 0.68, "Sb": 0.15}, "mean_basin_volumes_Å3": {"Rh": 20.4, "In": 18.9, "Sb": 24.7}}, "structure": {"cell": {"a": 6.349}, "sites": [["Rh", "4a", 0, 0, 0], ["In", "4c", 0.25, 0.25, 0.25], ["Sb", "4d", 0.75, 0.75, 0.75]], "relaxed_in": "r²SCAN", "starting_structure": "a calculated one, made by putting other elements into a structure from the Materials Project or the Crystallography Open Database and relaxing it with the learned potential PET-OMat"}, "ground_state": {"method": "r²SCAN", "program": "our DFT code", "energy_above_hull_meV_per_atom": 46, "magnetic_order": "none"}, "run_times": {"this_property": ["Our DFT code, r²SCAN single point with Bader charges (3 atoms, 15×15×15 k-mesh): 9 s on 4 vCPUs (AMD EPYC)."]}}